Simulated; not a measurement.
{"formula": "C16H13N3O4", "space_group": "P-1", "property": "effective masses", "method": {"name": "r²SCAN+rVV10 without spin–orbit coupling or phonons, as the bare bands' conductivity masses, averaged over each edge's carriers at 300 K", "program": "The DFT code and BoltzTraP2 26.3.1"}, "notes": ["A carrier's mass is the harmonic mean over directions.", "The distance to the next band is the least at one k-point, among the states within 0.1 eV of the edge.", "A density-of-states mass gives the effective density of states at 300 K, and can lie under the conductivity mass where a band isn't parabolic.", "Values are capped at 50 mₑ. A heavier mass is only rough, and the interpolation's noise can make it far too light.", "Coordinates of k are in the reciprocal axes of the conventional cell."], "caution": "The crystal's structure or ground state is in some doubt; see the notes after the results.", "values": {"electron_mass_mₑ": 29, "electron_masses_by_direction_mₑ": {"at 2° from a": 12, "at 16° from b": 48, "normal to the ab plane": "over 50"}, "electron_density_of_states_mass_mₑ": 13, "effective_density_of_conduction_states_at_300_K_per_cm3": 1.1e+21, "conduction_bottom_at": "zone-boundary point k = (0.5, 0.5, 0.5)", "distance_to_the_next_conduction_band_eV": 0.02, "hole_mass_mₑ": 6.9, "hole_masses_by_direction_mₑ": {"at 4° from a": 3.1, "at 10° from b": 9.6, "normal to the ab plane": "over 50"}, "hole_density_of_states_mass_mₑ": 7.0, "effective_density_of_valence_states_at_300_K_per_cm3": 4.6e+20, "valence_top_at": "zone-boundary point k = (0, 0.5, 0)", "distance_to_the_next_valence_band_eV": 0.11}, "structure": {"cell": {"a": 8.81, "b": 8.921, "c": 9.414, "alpha": 70.32, "beta": 75.85, "gamma": 75.57}, "sites": [["C", "2i", 0.0142, 0.2788, 0.4357], ["C", "2i", 0.0164, 0.0566, 0.7271], ["C", "2i", 0.076, 0.6547, 0.0539], ["C", "2i", 0.1015, 0.6959, 0.4404], ["C", "2i", 0.1029, 0.8074, 0.2946], ["C", "2i", 0.1329, 0.0352, 0.6023], ["C", "2i", 0.1337, 0.1421, 0.4559], ["C", "2i", 0.2087, 0.6343, 0.1186], ["C", "2i", 0.2304, 0.7763, 0.1607], ["C", "2i", 0.3118, 0.4884, 0.1463], ["C", "2i", 0.3267, 0.3197, 0.6701], ["C", "2i", 0.3596, 0.4522, 0.7208], ["C", "2i", 0.3944, 0.744, 0.1969], ["C", "2i", 0.3717, 0.1535, 0.7817], ["C", "2i", 0.4602, 0.8805, 0.1918], ["C", "2i", 0.4848, 0.5943, 0.2269], ["H", "2i", 0.011, 0.365, 0.3227], ["H", "2i", 0.0185, 0.9663, 0.8378], ["H", "2i", 0.1933, 0.5881, 0.4567], ["H", "2i", 0.2243, 0.1169, 0.3619], ["H", "2i", 0.2185, 0.8859, 0.0632], ["H", "2i", 0.2087, 0.3479, 0.0769], ["H", "2i", 0.2006, 0.3416, 0.6633], ["H", "2i", 0.2663, 0.4797, 0.8143], ["H", "2i", 0.2949, 0.1455, 0.8941], ["H", "2i", 0.3608, 0.5668, 0.6289], ["H", "2i", 0.3852, 0.2527, 0.1438], ["H", "2i", 0.3578, 0.0555, 0.7445], ["H", "2i", 0.3952, 0.3218, 0.5558], ["O", "2i", 0.2678, 0.8102, 0.7598], ["O", "2i", 0.3556, 0.8668, 0.5155], ["O", "2i", 0.3832, 0.0192, 0.1581], ["O", "2i", 0.441, 0.465, 0.2119], ["N", "2i", 0.0374, 0.321, 0.9989], ["N", "2i", 0.2605, 0.8939, 0.6274], ["N", "2i", 0.3039, 0.3557, 0.116]], "relaxed_in": "r²SCAN+rVV10", "starting_structure": "a measured one from the Crystallography Open Database"}, "ground_state": {"method": "r²SCAN+rVV10", "program": "dft", "energy_above_hull_meV_per_atom": 327, "magnetic_order": "none"}, "notes_on_the_results": {"notes": ["Electrons, whose edge lies at the zone-boundary point k = (0.5, 0.5, 0.5): 12.0 mₑ at 2° from a, 48.5 at 16° from b and 1500 normal to the ab plane, with a harmonic mean of 28.7. Their density-of-states mass, with all bands and valleys, is 12.7 mₑ. At the edge's own wavevector, the next band lies 0.17 eV higher. Among the states within 0.1 eV of the edge, that vertical distance falls to about 0.02 eV.", "Holes, whose edge lies at the zone-boundary point k = (0, 0.5, 0): 3.09 mₑ at 4° from a, 9.60 at 10° from b and 200 normal to the ab plane, with a harmonic mean of 6.92. Their density-of-states mass, with all bands and valleys, is 7.00 mₑ. At the edge's own wavevector, the next band lies 0.33 eV lower. Among the states within 0.1 eV of the edge, that vertical distance falls to about 0.11 eV.", "The remaining notes are on the crystal's structure and ground state.", "Its volume ends 7% smaller than in the measured structure from which it began. The calculation leaves out thermal and zero-point expansion.", "In our tests on crystals of molecules, so narrow a gap in r²SCAN+rVV10 was typically 25 to 40% narrower than HSE06's, which may itself be too narrow."], "on_the_method": {"known_error": "We have no test on crystals of molecules or on bands as narrow as its electrons' and holes', whose masses depend strongly on the functional, and whose real carriers often hop as small polarons."}}, "run_times": {"this_property": ["r²SCAN+rVV10 single point with band energies, 5 runs (72 atoms, 18 k-points): from 29 s (bands at 219 k-points) to 49 s (bands at 320 k-points) on 16 vCPUs, summing to 3.4 min.", "BoltzTraP2, band interpolation and Boltzmann transport (72 atoms, 4 bands, 513 irreducible k-points): 4 s on 4 vCPUs (AMD EPYC).", "Together these used 54 vCPU-minutes."]}}